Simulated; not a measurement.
{"formula": "C10H13ClN6O3", "space_group": "P-1", "property": "effective masses", "method": {"name": "r²SCAN+rVV10 without spin–orbit coupling or phonons, as the bare bands' conductivity masses, averaged over each edge's carriers at 300 K", "program": "The DFT code and BoltzTraP2 26.3.1"}, "notes": ["A carrier's mass is the harmonic mean over directions.", "The distance to the next band is the least at one k-point, among the states within 0.1 eV of the edge.", "A density-of-states mass gives the effective density of states at 300 K, and can lie under the conductivity mass where a band isn't parabolic.", "Values are capped at 50 mₑ. A heavier mass is only rough, and the interpolation's noise can make it far too light.", "Coordinates of k are in the reciprocal axes of the conventional cell.", "The remaining notes are on the crystal's structure and ground state.", "In a crystal of molecules, the gap in r²SCAN+rVV10 was typically 35 to 45% narrower than by G₀W₀ in our tests."], "structure": {"cell": {"a": 7.016, "b": 7.917, "c": 12.789, "alpha": 72.18, "beta": 77.14, "gamma": 64.42}, "sites": [["C", "2i", 0.0993, 0.1701, 0.3316], ["C", "2i", 0.1296, 0.7143, 0.6361], ["C", "2i", 0.1891, 0.2391, 0.2134], ["C", "2i", 0.2297, 0.8055, 0.9954], ["C", "2i", 0.2326, 0.5371, 0.1032], ["C", "2i", 0.2458, 0.5222, 0.9951], ["C", "2i", 0.2619, 0.3743, 0.9524], ["C", "2i", 0.3237, 0.8905, 0.2749], ["C", "2i", 0.3733, 0.1132, 0.683], ["C", "2i", 0.3816, 0.0553, 0.1952], ["H", "2i", 0.0764, 0.2684, 0.1566], ["H", "2i", 0.1108, 0.0837, 0.6628], ["H", "2i", 0.146, 0.5664, 0.6452], ["H", "2i", 0.1715, 0.772, 0.5488], ["H", "2i", 0.1669, 0.2789, 0.5712], ["H", "2i", 0.1955, 0.1673, 0.3899], ["H", "2i", 0.2244, 0.9506, 0.9645], ["H", "2i", 0.2351, 0.4427, 0.2694], ["H", "2i", 0.2526, 0.7334, 0.8442], ["H", "2i", 0.3061, 0.7931, 0.2369], ["H", "2i", 0.4084, 0.6649, 0.6697], ["H", "2i", 0.4261, 0.0426, 0.1103], ["H", "2i", 0.4867, 0.3242, 0.5939], ["O", "2i", 0.1262, 0.9783, 0.3357], ["O", "2i", 0.2616, 0.7202, 0.7032], ["O", "2i", 0.4315, 0.9583, 0.765], ["N", "2i", 0.203, 0.1621, 0.6368], ["N", "2i", 0.2239, 0.7131, 0.1011], ["N", "2i", 0.229, 0.407, 0.2004], ["N", "2i", 0.2412, 0.6998, 0.9285], ["N", "2i", 0.2746, 0.2491, 0.9181], ["N", "2i", 0.4976, 0.7945, 0.3427], ["Cl", "2i", 0.3026, 0.4635, 0.4258]], "relaxed_in": "r²SCAN+rVV10", "starting_structure": "a measured one from the Crystallography Open Database"}, "values": {"electron_mass_mₑ": 6.7, "electron_masses_by_direction_mₑ": {"at 3° from a": 3.2, "at 14° from the normal to the ac plane": 7.2, "normal to the ab plane": "over 50"}, "electron_density_of_states_mass_mₑ": 7.5, "effective_density_of_conduction_states_at_300_K_per_cm3": 5.2e+20, "conduction_bottom_at": "Γ", "distance_to_the_next_conduction_band_eV": 0.26, "hole_mass_mₑ": 14, "hole_masses_by_direction_mₑ": {"at 18° from the normal to the ac plane": 7.3, "at 11° from a": 14, "normal to the ab plane": "over 50"}, "hole_density_of_states_mass_mₑ": 11, "effective_density_of_valence_states_at_300_K_per_cm3": 9.5e+20, "valence_top_at": "near k = (0.5, 0.17, 0.44)", "distance_to_the_next_valence_band_eV": 0.04}, "ground_state": {"method": "r²SCAN+rVV10", "program": "dft", "energy_above_hull_meV_per_atom": 224, "magnetic_order": "none"}, "notes_on_the_results": {"notes": ["Electrons, whose edge lies at Γ: 3.23 mₑ at 3° from a, 7.19 at 14° from the normal to the ac plane and 3000 normal to the ab plane, with a harmonic mean of 6.68. Their density-of-states mass, with all bands and valleys, is 7.53 mₑ. At the edge's own wavevector, the next band lies 0.72 eV higher. Among the states within 0.1 eV of the edge, that vertical distance falls to about 0.26 eV.", "Holes, whose edge lies at a point near k = (0.5, 0.17, 0.44): 7.34 mₑ at 18° from the normal to the ac plane, 13.8 at 11° from a and 1000 normal to the ab plane, with a harmonic mean of 14.3. Their density-of-states mass, with all bands and valleys, is 11.3 mₑ. At the edge's own wavevector, the next band lies 0.21 eV lower. Among the states within 0.1 eV of the edge, that vertical distance falls to about 0.04 eV."], "on_the_method": {"known_error": "We have no test on crystals of molecules or on bands as narrow as its electrons' and holes', whose masses depend strongly on the functional, and whose real carriers often hop as small polarons."}}, "run_times": {"this_property": ["r²SCAN+rVV10 single point with band energies, 5 runs (66 atoms, 18 k-points): from 8 s (bands at 2 k-points) to 70 s (bands at 320 k-points) on 16 vCPUs, summing to 3.4 min.", "BoltzTraP2, band interpolation and Boltzmann transport (66 atoms, 4 bands, 316 irreducible k-points): 3 s on 4 vCPUs (Intel Xeon).", "Together these used 54 vCPU-minutes."]}}